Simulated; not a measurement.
{"formula": "Ni3Si", "space_group": "Pm-3m", "property": "phonon-limited electrical resistivity", "method": {"name": "Harmonic phonons and their coupling to the electrons by linear response in r²SCAN, without spin–orbit coupling, and then the Boltzmann equation, whose result our own script scales to the converged plasma energy", "program": "our DFT code", "known_error": "In our tests it gave 0.35 to 1.6 times the measured resistivities of 37 compounds, and typically 0.85 times."}, "notes": ["The mesh of phonons stands for a supercell 12 Å wide. The electrons' smearing of 0.4 eV, with which the phonons were calculated, can hide a weak charge-density wave.", "The wire is a square one along an edge of the cubic cell, whose walls scatter every electron diffusely. Wires in other directions may differ: in our two tests on cubic metals, they gave up to 7% more in NiAl, and about twice as much in ReO₃.", "In our tests on 20 superconductors, λ in r²SCAN was typically 1.5 times the value inferred from experiment."], "caution": "The crystal's structure or ground state is in some doubt; see the notes after the results.", "structure": {"cell": {"a": 3.464}, "sites": [["Ni", "3c", 0, 0.5, 0.5], ["Si", "1a", 0, 0, 0]], "relaxed_in": "r²SCAN", "starting_structure": "a calculated one from the Materials Project"}, "values": {"resistivity_300K_microohm_cm": 36, "resistivity_rise_300K_percent_per_K": 0.37, "resistivity_77K_microohm_cm": 5.1, "resistivity_of_8nm_wire_along_best_of_three_axes_300K_microohm_cm": 62, "current_weighted_mean_free_path_300K_nm": 9.5, "drude_lifetime_300K_fs": 35, "electronic_thermal_conductivity_by_wiedemann_franz_300K_W_per_m_K": 20, "plasma_energy_eV": 2.0, "root_mean_square_fermi_speed_1e6_m_per_s": 0.16, "states_of_both_spins_at_fermi_level_per_eV_per_atom": 0.59, "electron_phonon_coupling_lambda": 0.13, "transport_electron_phonon_coupling": 0.15, "phonon_energy_below_which_half_of_the_transport_coupling_lies_meV": 19, "phonon_energy_below_which_half_of_the_resistivity_at_77K_lies_meV": 13}, "measured": ["Measured: resistivity 93 μΩ cm (293 K).", "Measured: resistivity 80 μΩ cm (295 K, lower end of the range 80–90 quoted in a review's table)."], "ground_state": {"method": "r²SCAN", "program": "our DFT code", "energy_above_hull_meV_per_atom": 0, "magnetic_order": "none"}, "repeats": [{"of": "the Boltzmann equation for a metal", "report": ["Resistivity: VASP repeated it on the same r²SCAN crystal, by moving atoms in a supercell of 128 atoms, 12.0 Å wide, and worked out the matrix elements between 600 points of the Fermi surface. From those, our own solver of the Boltzmann equation gives 38.7 μΩ cm. By Ziman's formula it rises by 0.375% per K, and falls to 5.3 μΩ cm at 77 K. VASP's bands give a plasma energy of 1.94 eV, and so a lifetime of 33.5 fs. Scaled to that resistivity, our DFT code's mean free path would be 8.94 nm. The wire wasn't repeated.", "VASP took the crystal as our DFT code had relaxed it, so that structure is unchecked. The mean free path is our DFT code's own, scaled by the ratio of the two codes' resistivities. VASP's values come from a supercell of 128 atoms, 12.0 Å wide, with phonons that are interpolated plainly. The repeat's resistivity is from our own solver of the Boltzmann equation, on VASP's matrix elements."], "run_times": {"this_calculation": ["Our DFT code, r²SCAN DFPT electron–phonon coupling with its ground state and Boltzmann resistivity (4 atoms, 864 k-points, 32-point q-mesh, 16,384-point fine k- and q-mesh): 9.1 min on 16 vCPUs (AMD EPYC)."]}}], "notes_on_the_results": {"notes": ["In μΩ cm, the resistivity is 1207 times the transport coupling, λ_tr, over the square of the plasma energy in eV, times 0.94 for how fully 300 K excites the phonons, and times 0.81 for the rest: the current favours the states that scatter least, and the bands change within kT of the Fermi level. The rise with temperature and the value at 77 K are by Ziman's formula, which at 77 K lay 10 to 80% above the full Boltzmann equation in our tests.", "The mean free path isn't scaled to the converged plasma energy, and its convergence with the mesh for the Fermi surface wasn't checked. With an eighth of the points on the mesh for the Fermi surface, the resistivity comes out 7% higher, and the wire's differs by under 1%. That is usually mostly the coarser mesh's own error, and no error bar. The full mesh's density of states is within 3% of the converged one. The phonons' own mesh wasn't refined.", "The remaining notes are on the crystal's structure and ground state.", "Learned potentials relaxed some other structures of this formula and put them higher, and DFT didn't calculate them, so one may still be lower."]}, "run_times": {"this_property": ["Our DFT code, r²SCAN single point (4 atoms, 256 k-points): 3 s on 4 vCPUs (AMD EPYC).", "Our DFT code, r²SCAN relaxation, 2 runs (4 atoms): 6 s (11×11×11 k-mesh, 5 steps) and 6 s (5,324 k-points, 2 steps) on 4 vCPUs (AMD EPYC).", "Our DFT code, r²SCAN DFPT electron–phonon coupling with its ground state, Boltzmann resistivity and Eliashberg equations (4 atoms, 864 k-points, 32-point q-mesh, 16,384-point fine k- and q-mesh): 9.2 min on 16 vCPUs (AMD EPYC).", "Together these used 2.5 vCPU-hours."]}}